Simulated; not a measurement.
{"reaction": "SiMe3(OMe) → SiMe2(OMe) + Me", "what": "Loss of Me from methoxytrimethylsilane as a radical, in the gas", "ligands": {"Me": "methyl", "OMe": "methoxo"}, "about": "Each species is calculated as one uncharged molecule in vacuum, in its lowest form found, whatever its form in a real solid, liquid or vapour. Molecules are chosen to fill series, and some have never been made.", "series": ["Loss of Me from MMe3(OMe) as a radical, in the gas", "Loss of X from Si(OMe)X3 as a radical, in the gas", "Loss of Me from SiMe3Z as a radical, in the gas", "Loss of Me from SiMeₙ(OMe)₄₋ₙ as a radical, in the gas"], "method": {"program": "The DFT code, in Gaussian basis sets, with all electrons and scalar relativity (X2C).", "structures": "Shapes, conformers and spins were searched with the learned potential OrbMol-v2. The lowest few of each spin were then relaxed in PBE0-D3(BJ), which also gave the harmonic vibrations. That used x2c-TZVPPall on C and H, and the energies' basis on other atoms.", "energies": "Single points on those structures, each with a search for lower electronic states, in x2c-TZVPPall (quadruple zeta from K on) with added diffuse functions, and with no counterpoise correction. Open shells are unrestricted, and so is a singlet where that lowers it. Each species has the spin that is lowest in ωB97M-V, which is the main method. ωB97M(2) is a double hybrid.", "CCSD(T)": "On restricted Hartree–Fock orbitals, in x2c-TZVPPall, plus MP2's change on going to x2c-QZVPPall with added diffuse functions. Hf to Hg instead have cc-pwCVTZ-PP and cc-pwCVQZ-PP, with core potentials. The valence is correlated, with any shells just under it, and the rest is frozen. It isn't extrapolated to a complete basis.", "thermal_terms": "An ideal gas at 1 bar, of rigid rotors with PBE0-D3(BJ)'s unscaled harmonic vibrations. The entropy of modes under about 100 cm⁻¹ is damped by Grimme's formula. Only one conformer counts, so entropies and free energies of floppy molecules are rough. All the methods share these terms, and the spin–orbit shift.", "charges_and_bond_orders": "Intrinsic charges and spin populations come from the DFT code's own form of intrinsic atomic orbitals, and bond orders are Wiberg–Mayer indices in similar orbitals.", "spin_orbit_coupling": "Only degenerate radicals' first-order lowering is counted, from their PBE0 orbitals, or for a free atom from the DFT code's built-in PBE atom."}, "check_against_measurements": "On 36 measured main-group bond enthalpies (nearly all to H, halogens or alkyls, and none of them to Ga or In), ωB97M-V is off by a mean of 10 kJ/mol (3.1%), and passes the marks that were set beforehand. Its changes between like molecules are 18% off, and 40 of the 40 clear ones have the right sign. The other methods' mean errors are PBE0-D3(BJ) 4.7% on 39, r²SCAN-D4 5.4% on 39, ωB97M(2) 3.3%, CCSD(T) 3.3% on 38. Cases that the two ωB97M functionals were probably fitted to don't count for those.", "check_of_the_search": "Of 139 random reactions that were searched again, with 2.5 times the effort and other random starts, 0 of 263 species and 2 of 32 saddles came out over 4 kJ/mol lower. The largest fall in a barrier was 41 kJ/mol (13%). The reaction enthalpies moved by a mean of 0.1 kJ/mol (0.04%). That leaves out 1 whose repeat hadn't ended.", "products_less_reactants": {"enthalpy_at_298_K_kJ_per_mol": {"ωB97M-V": 399.0, "PBE0-D3(BJ)": 376.0, "r²SCAN-D4": 359.8, "ωB97M(2)": 396.2, "CCSD(T)": 388.4}, "agreement": "The 5 values agree on its sign. They span 39 kJ/mol, or 10% of ωB97M-V's.", "its_parts_kJ_per_mol": {"ωB97M-V electronic energy": 413.9, "spin–orbit shift": 0.0, "PBE0-D3(BJ) zero-point energy": -20.2, "heating to 298 K": 5.3}, "PBE0-D3(BJ)_entropy_at_298_K_J_per_mol_K": 170, "ωB97M-V_Gibbs_energy_at_1_bar_kJ_per_mol": {"298 K": 348, "500 K": 313, "700 K": 279}, "D3(BJ)_dispersion's_part_of_PBE0's_value_kJ_per_mol": 8.2}, "the_broken_bond_in_PBE0-D3(BJ)": {"ligand": "Me", "distances_Å": {"Si–C": 1.871}, "bond_order": 0.85, "relaxed_force_constant_N_per_m": 284, "ligand's_intrinsic_charge_e": -0.32, "ligand's_Bader_charge_e": -0.71, "electronic_energy_to_part_the_unrelaxed_fragments_kJ_per_mol": 428, "their_relaxation_afterwards_kJ_per_mol": {"the rest": -1, "the ligand": -37}}, "ceilings_on_the_rate": {"method": "A rough ceiling, as no path was searched: the equilibrium constant, times the rate at which the two products would rejoin if every collision of hard spheres 5 Å across did so, and at most kT/h. A barrier to rejoining, a change of spin or the need to line up makes the real rate lower, perhaps by powers of ten. It's the forward rate alone, in the high-pressure limit, so a small molecule at a reactor's pressure can be far slower, and a surface far faster. The rates aren't checked against measurements, and an error of 10 kJ/mol changes one 8-fold at 300 °C. The methods share their entropies, whose error can be tenfold too, and isn't in the spread.", "200 °C": {"log10_of_the_rate_per_s": {"ωB97M-V": -25.1, "PBE0-D3(BJ)": -22.6, "r²SCAN-D4": -20.8, "ωB97M(2)": -24.8, "CCSD(T)": -23.9}, "spread_across_methods_in_powers_of_ten": 4.3, "in_ωB97M-V": {"set_by": "the products' parting", "ΔH_kJ_per_mol": 399, "log10_of_the_prefactor_of_exp(−ΔH/RT)_per_s": 19.0}}, "300 °C": {"log10_of_the_rate_per_s": {"ωB97M-V": -17.4, "PBE0-D3(BJ)": -15.3, "r²SCAN-D4": -13.9, "ωB97M(2)": -17.2, "CCSD(T)": -16.5}, "spread_across_methods_in_powers_of_ten": 3.6, "in_ωB97M-V": {"set_by": "the products' parting", "ΔH_kJ_per_mol": 399, "log10_of_the_prefactor_of_exp(−ΔH/RT)_per_s": 18.9}}, "400 °C": {"log10_of_the_rate_per_s": {"ωB97M-V": -12.1, "PBE0-D3(BJ)": -10.3, "r²SCAN-D4": -9.0, "ωB97M(2)": -11.9, "CCSD(T)": -11.3}, "spread_across_methods_in_powers_of_ten": 3.0, "in_ωB97M-V": {"set_by": "the products' parting", "ΔH_kJ_per_mol": 398, "log10_of_the_prefactor_of_exp(−ΔH/RT)_per_s": 18.8}}}, "species": [{"species": "SiMe3(OMe)", "name": "methoxytrimethylsilane", "formula": "C4H12OSi", "spin": "singlet", "starts_relaxed": {"by the learned potential": 24, "by DFT, until clearly higher": 1}, "in_PBE0-D3(BJ)": {"bonds_to_the_centre": [{"ligand": "Me", "count": 2, "distances_Å": {"Si–C": 1.871}, "bond_order": 0.85, "relaxed_force_constant_N_per_m": 284, "ligand's_intrinsic_charge_e": -0.32}, {"ligand": "Me", "count": 1, "distances_Å": {"Si–C": 1.861}, "bond_order": 0.89, "relaxed_force_constant_N_per_m": 298, "ligand's_intrinsic_charge_e": -0.3}, {"ligand": "OMe", "count": 1, "distances_Å": {"Si–O": 1.656}, "bond_order": 0.77, "relaxed_force_constant_N_per_m": 433, "ligand's_intrinsic_charge_e": -0.47}], "angles_degrees": {"C–Si–C": [109, 111], "C–Si–O": [105, 110]}, "centre's_charge_e": {"intrinsic": 1.39, "Bader": 2.96}, "dipole_moment_D": 1.01, "highest_filled_level_eV": -7.61, "orbital_gap_eV": 7.37, "zero_point_energy_kJ_per_mol": 401.6, "entropy_at_298_K_J_per_mol_K": 405, "strongest_harmonic_infrared_bands_[cm⁻¹,km/mol]": [[860, 217], [887, 164], [1150, 191], [1214, 81], [1273, 102]], "atoms_Å": "Si 0.000 0.000 0.000; C 1.612 0.028 -0.948; H 2.396 -0.507 -0.406; H 1.951 1.056 -1.100; H 1.510 -0.431 -1.934; C 0.201 0.757 1.688; H 0.955 0.220 2.266; H -0.738 0.722 2.243; H 0.512 1.802 1.614; C -1.314 0.892 -0.988; H -2.275 0.872 -0.471; H -1.452 0.443 -1.975; H -1.037 1.938 -1.142; C -0.726 -2.484 -0.745; O -0.466 -1.564 0.281; H -1.550 -2.156 -1.389; H -1.007 -3.437 -0.294; H 0.155 -2.653 -1.375"}}, {"species": "SiMe2(OMe)", "name": "methoxodimethylsilicon", "formula": "C3H9OSi", "spin": "doublet", "⟨S²⟩_in_ωB97M-V": 0.751, "starts_relaxed": {"by the learned potential": 24, "by DFT, until clearly higher": 1}, "in_PBE0-D3(BJ)": {"bonds_to_the_centre": [{"ligand": "Me", "count": 1, "distances_Å": {"Si–C": 1.867}, "bond_order": 0.93, "relaxed_force_constant_N_per_m": 281, "ligand's_intrinsic_charge_e": -0.28}, {"ligand": "Me", "count": 1, "distances_Å": {"Si–C": 1.878}, "bond_order": 0.9, "relaxed_force_constant_N_per_m": 265, "ligand's_intrinsic_charge_e": -0.3}, {"ligand": "OMe", "count": 1, "distances_Å": {"Si–O": 1.655}, "bond_order": 0.84, "relaxed_force_constant_N_per_m": 432, "ligand's_intrinsic_charge_e": -0.45}], "angles_degrees": {"C–Si–C": [112], "C–Si–O": [105, 111]}, "centre's_charge_e": {"intrinsic": 1.02, "Bader": 2.2}, "centre's_intrinsic_spin_population": 0.8, "dipole_moment_D": 1.0, "highest_filled_level_eV": -5.19, "orbital_gap_eV": 3.66, "zero_point_energy_kJ_per_mol": 303.2, "entropy_at_298_K_J_per_mol_K": 380, "strongest_harmonic_infrared_bands_[cm⁻¹,km/mol]": [[829, 72], [858, 78], [1146, 210], [1210, 82], [3013, 71]], "atoms_Å": "Si 0.000 0.000 0.000; C 0.355 -0.674 1.705; H -0.333 -1.481 1.956; H 1.374 -1.060 1.762; H 0.242 0.118 2.452; C 1.149 1.419 -0.440; H 1.040 2.233 0.285; H 0.946 1.815 -1.436; H 2.187 1.080 -0.421; C -2.214 1.197 -0.998; O -1.571 0.516 0.051; H -3.249 1.378 -0.705; H -1.740 2.163 -1.202; H -2.214 0.608 -1.921"}}, {"species": "Me", "name": "methyl radical", "formula": "CH3", "smiles": "[CH3]", "spin": "doublet", "⟨S²⟩_in_ωB97M-V": 0.753}], "run_times": ["search over shapes, conformers and spins, with the learned potential OrbMol-v2, 3 runs (4 to 18 atoms): 14 to 42 s each on 4 vCPUs (AMD EPYC).", "PBE0-D3(BJ) relaxations and vibrations, in the DFT code (18 atoms): 28 s on 8 vCPUs (AMD EPYC).", "single points in four functionals, with PBE0's charges and bond orders, in the DFT code (18 atoms): 45 s on 8 vCPUs (AMD EPYC).", "PBE0-D3(BJ) relaxations and vibrations, in the DFT code, 2 runs (4 to 14 atoms): 14 to 53 s each on 4 vCPUs (AMD EPYC, Intel Xeon).", "single points in four functionals, with PBE0's charges and bond orders, in the DFT code, 2 runs (4 to 14 atoms): 15 to 58 s each on 4 vCPUs (AMD EPYC).", "CCSD(T) in a triple-zeta basis, and MP2 in a quadruple-zeta one, in the DFT code, 2 runs (14 to 18 atoms): 84 to 111 s each on 16 vCPUs (AMD EPYC).", "CCSD(T) in a triple-zeta basis, and MP2 in a quadruple-zeta one, in the DFT code (4 atoms): 4 s on 4 vCPUs (AMD EPYC).", "PBE0-D3(BJ) single points of the two unrelaxed fragments, in the DFT code (14 atoms): 4 s on 4 vCPUs (AMD EPYC)."]}